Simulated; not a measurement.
{"formula": "MnMoSe4", "space_group": "P-6m2", "property": "electronic permittivity and Born charges", "method": {"name": "HSE06 perturbation theory, with the ions held, on the structure from r²SCAN+rVV10, in its magnetic order and averaged over that order's domains", "program": "dft", "known_error": "In our tests of HSE06 on 15 magnetic insulators, beside four in which it gave no value or didn't finish, the electronic permittivity was typically 6% from the measured one, and no crystal's mean error was much over 10%, except in two compounds of Eu, whose values were 20 and 51% too high, but no tested crystal was made of layers or chains."}, "notes": ["The indices and the reflectance, at normal incidence, hold well below the gap and above the vibrations, and the polarisability is by Clausius and Mossotti's relation. A single permittivity is a mean over directions, and the single index and the reflectance follow from the mean electronic permittivity. The principal indices are listed lowest first, and the birefringence is their spread.", "Tensors have x along a and y in the plane of a and b, and a Born tensor is that of the atom at its site's listed position, with a row for each direction of the field. An element's sites are numbered in the structure's order.", "The structure's stability wasn't tested in HSE06.", "The remaining notes are on the crystal's structure and ground state.", "Without a U, the gap in r²SCAN+rVV10 of a compound with moments on an open d shell can be several times too narrow.", "r²SCAN+rVV10 can choose the wrong magnetic order, or give one to a crystal that really has none."], "caution": "Some of these results are doubtful; see the notes after them.", "values": {"electronic_permittivity": 12.6, "refractive_index": 3.54, "principal_refractive_indices": [2.703, 3.898, 3.898], "birefringence": 1.195, "reflectance_below_the_gap": 0.314, "electronic_polarisability_Å3_per_formula_unit": 23.6, "electronic_permittivity_tensor": [[15.2, 0, 0], [0, 15.2, 0], [0, 0, 7.31]], "born_charges_e": [{"site": "Mn", "mean": 0.22, "tensor": [[0.49, 0, 0], [0, 0.49, 0], [0, 0, -0.31]]}, {"site": "Mo", "mean": -1.53, "tensor": [[-1.79, 0, 0], [0, -1.79, 0], [0, 0, -1.0]]}, {"site": "Se1", "mean": 0.74, "tensor": [[0.86, 0, 0], [0, 0.86, 0], [0, 0, 0.48]]}, {"site": "Se2", "mean": -0.08, "tensor": [[-0.21, 0, 0], [0, -0.21, 0], [0, 0, 0.17]]}]}, "structure": {"cell": {"a": 3.356, "c": 12.739}, "sites": [["Mn", "1a", 0, 0, 0], ["Mo", "1d", "1/3", "2/3", 0.5], ["Se", "2g", 0, 0, 0.3712], ["Se", "2h", "1/3", "2/3", 0.1184]], "relaxed_in": "r²SCAN+rVV10", "starting_structure": "a calculated one from the Open Quantum Materials Database"}, "ground_state": {"method": "r²SCAN+rVV10", "program": "dft", "energy_above_hull_meV_per_atom": 75, "magnetic_order": "antiferromagnetic"}, "notes_on_the_results": {"notes": ["Those differ slightly, which adds to the error of any difference between the runs, and can by itself fail a check.", "The field's first k-mesh was too coarse, so HSE06's response is from a finer one.", "Where the gap without exact exchange is narrow or closed, as it is here, HSE06's electronic permittivity can be far off.", "The remaining notes are on the crystal's structure and ground state.", "A non-collinear magnetic order, of which none was calculated, is likely to be lower.", "In its magnetic order, a distortion strains the crystal by up to 0.2% and shifts atoms by up to 0.04 Å, which is averaged out in the structure that is given."]}, "run_times": {"this_property": ["HSE06 single point (24 atoms, 24 k-points, spin-polarised): 3.9 min on 16 vCPUs (Intel Xeon).", "HSE06 DFPT permittivity and Born charges with their ground state (24 atoms, 24 k-points, spin-polarised): 4.9 h on 32 vCPUs (Intel Xeon).", "PBEsol+U single point, 7 runs (24 atoms, spin-polarised): from 26 s (12 k-points, light settings) to 87 s (24 k-points) on 4 vCPUs (Intel Xeon), summing to 5.8 min.", "PBEsol+U single point (24 atoms, 196 k-points, spin-polarised): 2.2 min on 16 vCPUs (Intel Xeon).", "PBEsol+U search for the lowest filling of the orbitals (24 atoms, 9 k-points, spin-polarised, light settings): 5.0 min on 16 vCPUs (AMD EPYC).", "PBEsol+U search for the lowest filling of the orbitals (24 atoms, 9 k-points, spin-polarised, light settings): 1.9 min on 4 vCPUs (Intel Xeon).", "PBEsol+U single point with band energies, 3 runs (24 atoms, 196 k-points, spin-polarised): from 45 s (bands at 19 k-points) to 2.8 min (bands at 15 k-points) on 16 vCPUs, summing to 4.8 min.", "HSE06 DFPT permittivity and Born charges with their ground state (24 atoms, 100 k-points, further k-points of its own for the field's response, spin-polarised): 2.2 h on 32 vCPUs (Intel Xeon).", "Together these used 230 vCPU-hours."]}}